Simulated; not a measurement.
{"formula": "TlAlSiO4", "space_group": "Pnma", "property": "point defect", "of": {"defect": "Mg on Al's site"}, "method": {"name": "r²SCAN supercell at one k-point, searched from several starting structures in PBEsol, corrected for its size, and set against HSE06's band edges", "program": "VASP 6.6.1, with our DFT code for the band edges and the permittivity, and pydefect 0.10.1 for the correction", "known_error": "Twenty-four acceptors' levels were 0.26 eV from measured ones on average, and mostly too deep; formation energies were 0.5 eV off for Schottky and Frenkel pairs, nearly all in halides, and a like calculation of neutral oxygen vacancies was 0.8 eV off."}, "notes": ["Charges from +3 to −1 were calculated, in a supercell of 56 atoms whose images lie 9.8 Å apart. There, at one mean-value k-point, away from Γ, VASP relaxed 17 defect structures with PBEsol, and then, with r²SCAN, the best at each charge that the defect held. A relaxation stops, often at its first step in the second functional, once it is predicted to gain under 4 meV more in the first or 8 meV in the second, and that gain is counted. One that runs out of steps may have up to 50 meV left. The size correction (after Kumagai and Oba) uses a static permittivity of 10 to 23 by axis.", "The band edges are HSE06's, by our DFT code, 4.8 eV apart. Aligned by the mean electrostatic potential, HSE06's valence-band top lies 0.66 eV below r²SCAN's, and its conduction-band bottom 0.21 eV above r²SCAN's, whose gap is 3.95 eV with the supercell's settings. These values leave out spin–orbit coupling, which narrows the ground state's gap by 0.22 eV. Unless it is said below, a deep level stays put while those edges move, so its depth changes by that edge's shift.", "This Mg has no valence electron left to give once the defect's charge is −1, so at +1 the further holes are on the host's atoms. Only the nearest neighbours are listed, so longer bonds may be left out.", "The remaining notes are on the crystal's structure and ground state.", "The gap in r²SCAN is typically 20 to 30% too narrow, by our tests.", "With spin–orbit coupling a gap in r²SCAN is usually too narrow, so it needn't be nearer the real one than the gap without."], "caution": "Some of these results are doubtful; see the notes after them.", "structure": {"cell": {"a": 8.198, "b": 5.408, "c": 9.51}, "sites": [["Tl", "4c", 0.009, 0.25, 0.1834], ["Al", "4c", 0.3079, 0.25, 0.9124], ["Si", "4c", 0.2087, 0.25, 0.5731], ["O", "4c", 0.0148, 0.25, 0.562], ["O", "4c", 0.269, 0.25, 0.734], ["O", "8d", 0.2146, 0.5075, 0.9932]], "relaxed_in": "r²SCAN", "starting_structure": "a measured one from the Crystallography Open Database"}, "values": {"stable_charges": null, "transition_levels": null, "formation_energy_with_fermi_level_at_valence_band_top_eV": null, "formation_energy_with_fermi_level_in_mid_gap_eV": null}, "ground_state": {"method": "r²SCAN", "program": "our DFT code", "energy_above_hull_meV_per_atom": 0, "magnetic_order": "none"}, "notes_on_the_results": {"notes": ["The defect's levels aren't settled, since at a charge of +3 and +2 the whole cell rearranged. Started from the same rearrangement, the perfect supercell gains nothing that matters in PBEsol, so the rearrangement is the defect's own, and reaches too far for this cell.", "The study goes on without counting those runs of the defect, so none of the numbers below is settled. That leaves no calculated state at a charge of +3, though one there may be stable. It may lie far lower, so any formation energy below may be far too high, and any charge beyond those that were calculated is a guess. As the Fermi level rises through the gap, the defect's charge goes from +1 to 0, then −1. (+1/0) lies 0.67 eV above the valence-band top and 4.16 eV below the conduction-band bottom. (0/−1) lies 1.34 eV above the valence-band top and 3.49 eV below the conduction-band bottom. A missing state could only deepen the acceptor level.", "At a charge of −1, it has 4 O at 1.86 to 1.93 Å, where Al had 4 O at 1.71 to 1.76 Å. At a charge of 0, with one unpaired electron and 57% of the atoms' spin on one O, it has 4 O at 1.87 to 1.96 Å, where Al had 4 O at 1.71 to 1.76 Å, and lies 0.3 Å off the site. At a charge of +1, it has 4 O at 1.84 to 2.00 Å, where Al had 4 O at 1.71 to 1.76 Å, and lies 0.5 Å off the site, and one Tl atom has moved 1.1 Å towards the defect's site.", "Formation energy, not settled: 1.01 eV with the Fermi level in mid-gap (1.41 eV at the valence-band top and −1.41 eV at the conduction-band bottom), under the conditions of growth that favour the defect most, with chemical potentials, counted from the elements at 0 K, of −5.08 eV for Mg and −6.93 eV for Al, in equilibrium with O₂ gas at 1000 K and 1 bar, solid Tl₆Si₂O₇ from the Materials Project, solid Mg₂SiO₄ from the Materials Project and solid Tl₄Si₅O₁₂ from the Materials Project. Where the energy is below zero, the defect would form until it had moved the Fermi level.", "At a charge of 0 the defect can capture an electron from the conduction-band bottom, which frees 3.49 eV. Its luminescence isn't settled, since its levels aren't, so these numbers are only for information. The atoms then move, by 9.1 amu^½ Å in mass-weighted distance, and give 1.32 eV to phonons, so the emission peaks at 2.16 eV. Of that relaxation, 0.50 eV is the correction for the cell's size, mostly for the ions' polarisation beyond it. The motion and its forces are only those within the cell. By the forces that set off that motion, the phonons' mean energy is 76 meV, and so the Huang–Rhys factor is 18. That makes the band 0.75 eV wide at half its height in the cold, and 0.79 eV at 300 K. The two states' parabolas cross 0.88 eV up, which is the classical barrier to capture without light. Any error in HSE06's gap passes into these energies.", "At a charge of +3, +2 and +1 at least one starting structure didn't settle, or rearranged the whole cell, and is left out.", "These further numbers aren't settled. States at a charge of +3 and +2 aren't counted, since the whole cell rearranged. If they are counted, then by r²SCAN's own states, at +3, +2, +1, 0 and −1, (+3/0) lies 1.13 eV above the valence-band top, and the uncounted state at a charge of +2 misses being stable by 0.56 eV.", "The remaining notes are on the crystal's structure and ground state.", "The crystal's relaxation began in space group P2_1/c with 28 atoms in the primitive cell, and ended within 0.03 Å of the higher symmetry of space group Pnma.", "Learned potentials relaxed some other structures of this formula and put them higher, and DFT didn't calculate them, so one may still be lower."]}, "run_times": {"this_property": ["Our DFT code, r²SCAN single point (28 atoms, 24 k-points): 19 s on 4 vCPUs (Intel Xeon).", "Our DFT code, r²SCAN single point (28 atoms, 90 k-points): 19 s on 16 vCPUs (Intel Xeon).", "Our DFT code, HSE06 single point (28 atoms, 18 k-points): 2.0 min on 16 vCPUs (Intel Xeon).", "Our DFT code, r²SCAN single point with band energies (28 atoms, 54 k-points, bands at 4 k-points): 13 s on 16 vCPUs (Intel Xeon).", "Our DFT code, r²SCAN DFPT Γ-point phonons, permittivity and Born charges with their ground state (28 atoms, 24 k-points, further k-points of its own for the field's response): 62 s on 16 vCPUs (AMD EPYC).", "pydefect, finite-size charge corrections, 21 runs: 2 to 7 s each on 4 vCPUs, summing to 60 s.", "Its runs, timed or not, include those on the perfect crystal, and any on an element, but not those behind its hull of competing phases."]}}